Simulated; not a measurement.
{"material": "Ga0.75Sc0.25N with Lu on 12.5% of the cation sites, stress-free", "series": ["Wurtzites with 6 Lu on cation sites, in a cell of 48 formula units, stress-free: the host changes", "Ga0.75Sc0.25N with 6 X on cation sites, in a cell of 48 formula units, stress-free: the element X changes", "Ga0.75Sc0.25N with n Lu on cation sites, in a cell of 48 formula units, stress-free: the number n changes"], "method": "Plane-wave PAW DFT in our DFT code, with static nuclei, in a neutral periodic cell of 48 formula units, Ga30Sc12Lu6N48. Structures were searched with the learned potential PET-MAD, which also proposed the steps, and relaxed on r²SCAN+rVV10's forces at the k-point (¼, ¼, ¼). Values in r²SCAN, PBEsol and LDA are each relaxed again in that functional, on its own lattice, and HSE06's are single points on the r²SCAN+rVV10 structures. Energies, gaps and charges are taken on four k-points that include Γ, after a search for lower electronic states, which also tries spin in the main method, and in the others if the gap is narrow. A gap is between the last filled and the first empty level there, a defect's included. The smooth cutoff is centred at 570 eV, or 510 eV in HSE06. The cell's size and c/a are free, and it keeps its hexagonal shape. The cations are in one fixed quasi-random arrangement. Coordinations are Hoppe's effective ones, with their weighted bond lengths. The dopants' and vacancies' sites aren't searched again in the reversed state, so it can differ in energy. Uniform reversal is a climbing elastic band on which the columns of atoms along c are held in step. The atoms are otherwise free. A barrier is its top over the starting state. That top wasn't tested for a second unstable direction, so a lower way may lie beside it. The polarisation is half the charge that a reversal moves along c, by Berry phases. Those phases, and the images' and the reversed state's energies, are at (¼, ¼, ¼). The steepest slope is the field along c at which the band's own path would run downhill throughout. Nothing is relaxed in a field, so it only estimates the intrinsic coercive field. Real films switch by nuclei and moving walls, at lower fields. The free path holds no atoms, and its barrier depends on the cell's size. It was searched with PET-MAD, on which its way between the saddles rests. The other methods have only the saddle that is highest in the main one.", "known_errors": ["The checks against measurements give mean differences, for r²SCAN+rVV10 unless another method is named. Our marks were set beforehand. A value's is in brackets, and changes between compositions or stresses have to be within 50% of their size, with 80% going the right way.", "The polarisation, against the remanent one of AlScN, AlBN, AlYN, AlGdN, GaScN and ZnMgO films: 7% off on 15 values (mark 10%); the changes are 37% off; 6 of 6 go the right way. This met our marks.", "The steepest slope of a uniform reversal's energy against its polarisation, in stress-free cells, against alloy films' coercive fields: 4.0 times as large on 9 values (mark 50%). This missed our marks. In clamped AlScN it's 6 times. Films switch by nuclei and moving walls.", "That slope's relative changes, against those of coercive fields: the changes are 39% off; 12 of 14 go the right way. This met our marks.", "Barriers have no measured values. Other dopants weren't checked, nor the effects of vacancies.", "VASP's r²SCAN+rVV10 differs by 1% on 6 barriers (of 228 meV per formula unit on average).", "In undoped crystals, on 24 barriers (of 409 meV per formula unit on average), the differences from the RPA are 3% for r²SCAN+rVV10, 4% for r²SCAN, 8% for PBEsol, 4% for LDA and 2% for HSE06.", "The free path is searched twice, the second time harder, and the lower sound one is kept. ", "Our DFT code warns that the Berry phases' mesh is coarse, but 2×2×4 k-points changed 7 polarisations by 0.2% at most.", "Another quasi-random arrangement of the dopants changed 12 uniform barriers by 4% on average, and 19 meV per formula unit at most."], "starting_state": {"r²SCAN+rVV10": {"a_A": 3.346, "c_A": 5.177, "c_over_a": 1.547, "mean_u": 0.3918, "least_and_most_buckling_of_a_column_A": [0.4, 0.65], "volume_per_cation_site_A3": 25.1, "by_element": {"Ga": {"coordination": 4.0, "bond_A": 1.963, "bader_charge_e": 1.63}, "Lu": {"coordination": 4.0, "bond_A": 2.164, "bader_charge_e": 1.95}, "Sc": {"coordination": 4.0, "bond_A": 2.087, "bader_charge_e": 1.89}, "N": {"coordination": 3.8, "bond_A": 2.005, "bader_charge_e": -1.74}}}, "gap_eV": {"r²SCAN+rVV10": 2.71, "HSE06": 3.51}}, "uniform_reversal": {"by the layered hexagonal structure": {"motion": "Each buckled layer flattens, and buckles the other way.", "barrier_meV_per_formula_unit": {"r²SCAN+rVV10": 180.2, "r²SCAN": 190.8, "PBEsol": 161.4, "LDA": 161.0, "HSE06": 189.7}, "polarisation_uC_per_cm2": {"r²SCAN+rVV10": 109.3, "r²SCAN": 109.9, "PBEsol": 109.7, "LDA": 111.1}, "steepest_slope_as_a_field_there_and_back_MV_per_cm": {"r²SCAN+rVV10": [17.6, 17.3], "r²SCAN": [17.8, 17.8], "PBEsol": [15.5, 15.4], "LDA": [16.0, 15.8]}, "reversed_state's_energy_meV_per_formula_unit": {"r²SCAN+rVV10": 3.8, "r²SCAN": 3.4, "PBEsol": 2.9, "LDA": 3.5}, "r²SCAN+rVV10": {"anions'_mean_travel_against_the_cations_A": 1.126, "effective_charge_of_an_anion_over_that_travel_e": -3.04, "images": {"charge_switched_uC_per_cm2": [0.0, 7.1, 16.6, 29.3, 47.7, 75.3, 110.4, 144.9, 171.8, 190.0, 202.6, 211.8, 218.6], "energy_meV_per_formula_unit": [0.0, 6.6, 27.6, 62.3, 108.1, 156.8, 179.7, 157.3, 110.1, 65.4, 31.4, 10.6, 3.8], "largest_force_left_eV_per_A": 0.03}}, "top": {"r²SCAN+rVV10": {"a_A": 3.486, "c_A": 4.598, "c_over_a": 1.319, "mean_u": 0.5013, "least_and_most_buckling_of_a_column_A": [-0.01, 0.01], "volume_per_cation_site_A3": 24.19, "by_element": {"Ga": {"coordination": 3.9, "bond_A": 1.997, "bader_charge_e": 1.66}, "Lu": {"coordination": 4.8, "bond_A": 2.203, "bader_charge_e": 1.95}, "Sc": {"coordination": 4.7, "bond_A": 2.133, "bader_charge_e": 1.9}, "N": {"coordination": 4.1, "bond_A": 2.05, "bader_charge_e": -1.75}}}, "gap_eV": {"r²SCAN+rVV10": 1.82, "HSE06": 2.58}}}}, "lowest_free_path_found": {"search": "PET-MAD relaxed 10 paths, towards 1 reversed state. The one that was kept, by its r²SCAN+rVV10 top, began as the route by the layered hexagonal structure, taken by single columns. It has 18 high summits in PET-MAD, of which r²SCAN+rVV10 refined 3.", "barrier_meV_per_formula_unit": {"r²SCAN+rVV10": 72.8, "r²SCAN": 71.0, "PBEsol": 67.8, "LDA": 70.5, "HSE06": 69.0}, "r²SCAN+rVV10": {"barrier_eV_per_cell": 3.49, "barrier_over_the_lowest_uniform_one": 0.4, "columns_at_the_top": {"under a fifth of the way": 15, "on their way": 1, "over four fifths of the way": 8}}, "top": {"r²SCAN+rVV10": {"a_A": 3.383, "c_A": 5.098, "c_over_a": 1.507, "mean_u": 0.4678, "least_and_most_buckling_of_a_column_A": [-0.59, 0.61], "volume_per_cation_site_A3": 25.27, "by_element": {"Ga": {"coordination": 3.9, "bond_A": 1.958, "bader_charge_e": 1.63}, "Lu": {"coordination": 4.2, "bond_A": 2.184, "bader_charge_e": 1.97}, "Sc": {"coordination": 4.0, "bond_A": 2.096, "bader_charge_e": 1.9}, "N": {"coordination": 3.8, "bond_A": 2.004, "bader_charge_e": -1.74}}}, "gap_eV": {"r²SCAN+rVV10": 2.26, "HSE06": 3.04}}}, "changes": {"from": "GaN with Sc on 25% of the cation sites, stress-free", "the barrier to uniform reversal by the layered hexagonal structure, in meV per formula unit": {"r²SCAN+rVV10": -88.0, "r²SCAN": -88.0, "PBEsol": -86.9, "LDA": -91.1, "HSE06": -86.4, "methods_agree_on_the_sign": "yes"}, "the barrier on the lowest free path found, in meV per formula unit": {"r²SCAN+rVV10": -22.6, "r²SCAN": -19.7, "PBEsol": -20.9, "LDA": -23.9, "HSE06": -19.1, "methods_agree_on_the_sign": "yes"}, "the polarisation that reverses by the layered hexagonal structure, in μC/cm²": {"r²SCAN+rVV10": -12.1, "r²SCAN": -11.2, "PBEsol": -11.8, "LDA": -12.6, "methods_agree_on_the_sign": "yes"}}, "r²SCAN+rVV10_structure_at_the_top_by_the_layered_hexagonal_structure": {"cell_A": [[10.457, 0.0, 0.0], [0.0, 12.075, 0.0], [0.0, 0.0, 9.195]], "fractional_positions": {"Ga": "0.9982 0.0020 0.9749; 0.1636 0.2459 0.9704; 0.9983 0.1600 0.2227; 0.1733 0.4108 0.2199; 0.9929 0.9991 0.4706; 0.9961 0.1562 0.7201; 0.9996 0.4972 0.9796; 0.1626 0.9224 0.2226; 0.0023 0.5015 0.4679; 0.1649 0.7541 0.4726; 0.9957 0.6739 0.7257; 0.1600 0.9184 0.7210; 0.3369 0.1665 0.2201; 0.4973 0.4096 0.2239; 0.5090 0.2452 0.4769; 0.3332 0.5026 0.9702; 0.5010 0.7539 0.9725; 0.5015 0.9230 0.2194; 0.5004 0.7544 0.4726; 0.5048 0.9174 0.7265; 0.8425 0.2449 0.9743; 0.6681 0.1635 0.2175; 0.6671 0.0045 0.4727; 0.8288 0.2390 0.4709; 0.6723 0.1599 0.7299; 0.8318 0.7554 0.9776; 0.8323 0.9232 0.2249; 0.6644 0.4974 0.4659; 0.6671 0.6735 0.7257; 0.8331 0.9208 0.7259", "Lu": "0.1638 0.2449 0.4662; 0.1633 0.4195 0.7298; 0.0005 0.6668 0.2226; 0.8351 0.4131 0.7165; 0.6661 0.5039 0.9773; 0.8287 0.7552 0.4815", "Sc": "0.1597 0.7549 0.9662; 0.3277 0.9976 0.9742; 0.5028 0.2501 0.9736; 0.3370 0.9929 0.4709; 0.3364 0.1621 0.7235; 0.5042 0.4168 0.7157; 0.3350 0.6726 0.2194; 0.3353 0.5020 0.4664; 0.3369 0.6757 0.7194; 0.6720 0.9975 0.9751; 0.8368 0.4047 0.2273; 0.6587 0.6740 0.2247", "N": "0.9986 0.9990 0.2225; 0.1703 0.2449 0.2162; 0.9867 0.1574 0.4640; 0.1607 0.4224 0.4723; 0.9979 0.9972 0.7240; 0.1541 0.2376 0.7226; 0.0016 0.1644 0.9807; 0.1685 0.4172 0.9775; 0.0119 0.4866 0.2232; 0.1711 0.7640 0.2146; 0.0095 0.6642 0.4746; 0.1530 0.9150 0.4715; 0.9967 0.5182 0.7251; 0.1562 0.7574 0.7275; 0.9878 0.6622 0.9751; 0.1546 0.9239 0.9730; 0.3325 0.0034 0.2243; 0.5010 0.2461 0.2205; 0.3504 0.1642 0.4797; 0.5090 0.4071 0.4743; 0.3327 0.9880 0.7221; 0.5151 0.2428 0.7309; 0.3266 0.1694 0.9658; 0.4859 0.4186 0.9668; 0.3363 0.4925 0.2277; 0.4960 0.7657 0.2238; 0.3319 0.6801 0.4714; 0.5132 0.9147 0.4726; 0.3391 0.5072 0.7107; 0.5118 0.7584 0.7226; 0.3387 0.6659 0.9706; 0.4987 0.9118 0.9745; 0.6658 0.0016 0.2217; 0.8338 0.2357 0.2286; 0.6654 0.1643 0.4693; 0.8333 0.4148 0.4687; 0.6670 0.9988 0.7275; 0.8355 0.2306 0.7176; 0.6817 0.1697 0.9789; 0.8452 0.4062 0.9768; 0.6585 0.4938 0.2217; 0.8263 0.7641 0.2284; 0.6520 0.6593 0.4701; 0.8286 0.9322 0.4773; 0.6660 0.5145 0.7242; 0.8314 0.7561 0.7293; 0.6664 0.6827 0.9800; 0.8436 0.9150 0.9739"}}, "run_times": ["one route's r²SCAN+rVV10 relaxations and elastic bands in our DFT code, with starts and steps from PET-MAD (96 atoms): 2,430 s on 8 vCPUs (Intel Xeon).", "a search for paths with PET-MAD, and its r²SCAN+rVV10 saddles in our DFT code, 2 runs (96 atoms): 5,103 to 11,416 s each on 8 vCPUs (Intel Xeon).", "r²SCAN+rVV10 single points in our DFT code, with a search for lower electronic states and Bader charges (96 atoms): 1,781 s on 8 vCPUs (AMD EPYC).", "the phases, bands and saddle relaxed again in r²SCAN, in our DFT code, with steps from PET-MAD (96 atoms): 1,181 s on 8 vCPUs (Intel Xeon).", "r²SCAN single points in our DFT code, with a search for lower electronic states (96 atoms): 512 s on 8 vCPUs (AMD EPYC).", "the phases, bands and saddle relaxed again in PBEsol, in our DFT code, with steps from PET-MAD (96 atoms): 2,139 s on 8 vCPUs (Intel Xeon).", "PBEsol single points in our DFT code, with a search for lower electronic states (96 atoms): 117 s on 8 vCPUs (AMD EPYC).", "the phases, bands and saddle relaxed again in LDA, in our DFT code, with steps from PET-MAD (96 atoms): 1,183 s on 8 vCPUs (AMD EPYC).", "LDA single points in our DFT code, with a search for lower electronic states (96 atoms): 322 s on 8 vCPUs (Intel Xeon).", "HSE06 single points in our DFT code, with a search for lower electronic states (96 atoms): 1,705 s on 16 vCPUs (AMD EPYC).", "r²SCAN+rVV10 single points in our DFT code, with a search for lower electronic states and Berry phases (96 atoms): 1,256 s on 8 vCPUs (Intel Xeon).", "r²SCAN single points in our DFT code, with a search for lower electronic states and Berry phases (96 atoms): 512 s on 8 vCPUs (AMD EPYC).", "PBEsol single points in our DFT code, with a search for lower electronic states and Berry phases (96 atoms): 270 s on 8 vCPUs (Intel Xeon).", "LDA single points in our DFT code, with a search for lower electronic states and Berry phases (96 atoms): 153 s on 8 vCPUs (AMD EPYC)."]}